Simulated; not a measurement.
{"formula": "Cu2GaAlSe4", "space_group": "I-42m", "property": "point defect", "of": {"defect": "N on Se's site"}, "method": {"name": "DD-RSH-CAM supercell at one k-point, with the atoms held where r²SCAN left them after a search in PBEsol, and corrected for its size", "program": "VASP 6.6.1, with our DFT code for the band gap and the permittivities, and pydefect 0.10.1 for the correction", "known_error": "Four deep acceptors' levels were 0.4 to 1.2 eV deeper than measured."}, "notes": ["Charges from +1 to −1 were calculated, in a supercell of 48 atoms whose images lie 10.4 Å apart. There, at one mean-value k-point, away from Γ, VASP relaxed nine defect structures with PBEsol, and then, with r²SCAN, the best at each charge that the defect held. A relaxation stops, often at its first step in the second functional, once it is predicted to gain under 4 meV more in the first or 8 meV in the second, and that gain is counted. One that runs out of steps may have up to 50 meV left. The size correction (after Kumagai and Oba) uses a static permittivity of 9.9 to 10.7 by axis.", "Only the nearest neighbours are listed, so longer bonds may be left out.", "The remaining notes are on the crystal's structure and ground state.", "r²SCAN puts Cu's and Ag's filled d levels too high, so such a compound's gap is typically 0.6 to 1.1 eV too narrow, and can close."], "caution": "Some of these results are doubtful; see the notes after them.", "values": {"host_band_gap_eV": 1.91, "stable_charges": [0, -1], "further_charges_may_be_stable": true, "transition_levels": [{"charges": "0/-1", "above_valence_band_eV": 0.93, "below_conduction_band_eV": 0.97}]}, "structure": {"cell": {"a": 5.542, "c": 11.294}, "sites": [["Cu", "4d", 0, 0.5, 0.25], ["Ga", "2a", 0, 0, 0], ["Al", "2b", 0, 0, 0.5], ["Se", "8i", 0.2481, 0.2481, 0.3728]], "relaxed_in": "r²SCAN", "starting_structure": "a calculated one from the Alexandria database"}, "ground_state": {"method": "r²SCAN", "program": "our DFT code", "energy_above_hull_meV_per_atom": 13, "magnetic_order": "none"}, "notes_on_the_results": {"notes": ["VASP then ran DD-RSH-CAM on three of the defect's structures and on the perfect cell, with the atoms held. Those are the states that were stable in r²SCAN or might become so, and the hybrid hasn't tested any other charge. The valence-band top is the perfect cell's highest level, moved by r²SCAN's step from its k-point to the true top, and the gap of 1.9 eV is DD-RSH-CAM's by our DFT code. DD-RSH-CAM's share of exact exchange falls from 100% at short range to 12% at long range, which is the inverse of the crystal's electronic permittivity, and is half way between at 0.4 Å. In our tests DD-RSH-CAM gives Cu₂O its measured gap, but makes those of CuCl, CuBr and CuI 0.5 to 0.8 eV too wide.", "As the Fermi level rises through the gap, the defect's charge goes from 0 to −1. (0/−1) lies 0.93 eV above the valence-band top and 0.97 eV below the conduction-band bottom. No positive state was found to be stable in the gap (but no starting structure put a second hole into the first one's distortion).", "Counting from the valence-band top, the study from r²SCAN's energies, in HSE06's gap of 1.4 eV, has (0/−1) at 0.38 eV. That puts (0/−1) 0.98 eV below HSE06's conduction-band bottom. That study's energy at a charge of 0 isn't plain r²SCAN's, whose self-interaction tends to spread a carrier. The trapped hole's energy is taken from its orbital, as calculated in the same structure without that carrier.", "At a charge of −1, it has 1 Al at 1.84 Å, 1 Ga at 1.92 Å and 2 Cu at 1.97 Å, where Se had 2 Cu at 2.40 Å, 1 Al at 2.42 Å and 1 Ga at 2.44 Å, and lies 0.3 Å off the site. At a charge of 0, with one unpaired electron and 82% of the atoms' spin on one Cu, it has 1 Al at 1.87 Å, 2 Cu at 1.95 Å and 1 Ga at 1.95 Å, where Se had 2 Cu at 2.40 Å, 1 Al at 2.42 Å and 1 Ga at 2.44 Å, and lies 0.3 Å off the site.", "At a charge of 0, DD-RSH-CAM leaves a force of 1.1 eV/Å, net of any in the perfect cell, on an atom, so that state might gain up to some tenths of an eV by relaxing. With self-interaction taken out, the study in r²SCAN traps a hole 0.38 eV from the valence-band top, at a charge of 0. Methods can differ by half an eV or more on such a carrier, even on one structure.", "The remaining notes are on the crystal's structure and ground state.", "Another structure of this formula, one from the Materials Project in space group I-4, lies 12 meV per atom below the crystal."]}, "run_times": {"this_property": ["Our DFT code, r²SCAN DFPT permittivity and Born charges with their ground state (8 atoms, 245 k-points, further k-points of its own for the field's response): 50 s on 16 vCPUs (AMD EPYC).", "Our DFT code, RPA@r²SCAN dielectric matrix at one q-point with its ground state (8 atoms, 4 k-points, 723 empty bands, 150 eV screening cutoff): 15 s on 16 vCPUs (AMD EPYC).", "Our DFT code, DD-RSH-CAM single point (8 atoms, 5×5×5 k-mesh): 58 s on 16 vCPUs (AMD EPYC).", "Our DFT code, DD-RSH-CAM's screened stand-in single point with band energies (8 atoms, 5×5×5 k-mesh, bands at 1 k-point): 77 s on 16 vCPUs (AMD EPYC).", "Our DFT code, r²SCAN single point (8 atoms, 75 k-points): 7 s on 4 vCPUs (AMD EPYC).", "Our DFT code, HSE06 single point with band energies (8 atoms, 5×5×5 k-mesh, bands at 1 k-point): 75 s on 16 vCPUs (AMD EPYC).", "Our DFT code, r²SCAN single point with band energies (8 atoms, 147 k-points, bands at 4 k-points): 8 s on 4 vCPUs (AMD EPYC).", "Our DFT code, r²SCAN DFPT Γ-point phonons, permittivity and Born charges with their ground state (8 atoms, 245 k-points, further k-points of its own for the field's response): 2.5 min on 16 vCPUs (Intel Xeon).", "pydefect, finite-size charge corrections, 13 runs: 2 to 3 s each on 4 vCPUs, summing to 28 s.", "Its runs, timed or not, include those on the perfect crystal, and the semilocal search for the defect's structures."]}}